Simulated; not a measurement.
{"formula": "PdP2O6", "space_group": "C2/c", "property": "spin–orbit splittings at the band edges", "method": {"name": "r²SCAN with spin–orbit coupling", "program": "dft", "known_error": "In our tests on 11 semiconductors with no atom heavier than tellurium, r²SCAN's split-off energies were typically 5% under the measured ones (in Carrier and Wei, arXiv:cond-mat/0403409), while its gaps are usually too narrow, and its spin splittings have had only one test against measurement (Sakano et al., arXiv:1205.3005)."}, "notes": ["The bands, and so the gap, were made self-consistent with spin–orbit coupling, with no atom moved.", "The crystal has an inversion, which with time reversal keeps every level twofold, so no band's spins are split.", "Coordinates of k are in the reciprocal axes of the conventional cell.", "The remaining notes are on the crystal's structure and ground state.", "In our tests on compounds of Rh, Ir, Pd, Pt or Au with oxygen or a halogen, the gap in r²SCAN was typically 30 to 50% narrower than HSE06's, which may itself be too wide."], "structure": {"cell": {"a": 8.902, "b": 12.071, "c": 4.596, "beta": 96.81}, "sites": [["Pd", "4e", 0, 0.2265, 0.25], ["P", "8f", 0.2315, 0.4235, 0.4433], ["O", "8f", 0.1053, 0.107, 0.4964], ["O", "8f", 0.1127, 0.3419, 0.5023], ["O", "8f", 0.1995, 0.4648, 0.1139]], "relaxed_in": "r²SCAN", "starting_structure": "a calculated one from the Alexandria database"}, "values": {"r²SCAN_gap_without_the_coupling_eV": 2.12, "r²SCAN_gap_with_the_coupling_eV": 2.08, "valence_top_at": "near k = (0, 0.92, 0)", "conduction_bottom_at": "Γ", "valence_spin_splitting_meV": 0, "valence_spin_splitting_coefficient_α_eV_Å": 0, "conduction_spin_splitting_meV": 0, "conduction_spin_splitting_coefficient_α_eV_Å": 0}, "ground_state": {"method": "r²SCAN", "program": "dft", "energy_above_hull_meV_per_atom": 29, "magnetic_order": "none"}, "notes_on_the_results": {"notes": ["Without the coupling, neither edge is a threefold level that lies clear of the other bands, so no split-off energy is given.", "The remaining notes are on the crystal's structure and ground state.", "The crystal lies 29 meV per atom above another structure of this formula, a measured one (COD 1530535) in space group Pmna."]}, "run_times": {"this_property": ["r²SCAN+SOC single point with band energies (18 atoms, 45 k-points, with a search for the band edges over many further k-points): 13 s on 16 vCPUs (AMD EPYC)."]}}